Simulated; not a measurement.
{"formula": "ZrRh3Al2", "space_group": "P4/mmm", "property": "electric field gradients and quadrupole couplings", "method": {"name": "r²SCAN", "program": "dft", "known_error": "In our tests on 74 crystals, 83 quadrupole couplings of various elements lay typically 10% from the measured ones, and within 25% four times in five, though small ones can be far off."}, "notes": ["The gradients are for atoms at rest. Vzz is the tensor's principal value of largest size. A coupling is the size of eQVzz/h, for the isotope's tabulated quadrupole moment Q (Stone, IAEA, INDC(NDS)-0833, 2021). A site's number counts its element's sites in the structure's order."], "caution": "Some of these results are doubtful; see the notes after them.", "structure": {"cell": {"a": 2.979, "c": 9.89}, "sites": [["Zr", "1a", 0, 0, 0], ["Rh", "1d", 0.5, 0.5, 0.5], ["Rh", "2h", 0.5, 0.5, 0.1962], ["Al", "2g", 0, 0, 0.3451]], "relaxed_in": "r²SCAN", "starting_structure": "a calculated one from the Alexandria database"}, "values": {"sites": {"Zr": {"Vzz_1e21_V_per_m2": -7.02, "asymmetry": 0.0, "isotope": "91Zr", "quadrupole_coupling_size_MHz": 29.9, "highest_NQR_line_MHz": 8.96}, "Rh1": {"Vzz_1e21_V_per_m2": -3.19, "asymmetry": 0.0}, "Rh2": {"Vzz_1e21_V_per_m2": -1.26, "asymmetry": 0.0}, "Al": {"Vzz_1e21_V_per_m2": -0.32, "asymmetry": 0.0, "Vzz_axis": "along c", "isotope": "27Al", "quadrupole_coupling_size_MHz": 1.13, "highest_NQR_line_MHz": 0.339}}}, "ground_state": {"method": "r²SCAN", "program": "dft", "energy_above_hull_meV_per_atom": 52, "magnetic_order": "none"}, "notes_on_the_results": {"notes": ["At Al, a coarser mesh of k-points changes the gradient by 6%.", "By Löwdin's projections, Al's p orbital along the axis of Vzz holds 0.79 electrons, and the two across it 0.72 each on average. These counts move charge from anions to cations, so they compare only between sites with like neighbours, and to about 0.03 electron. In our tests an imbalance of under 0.2 electron followed the gradient poorly.", "At Zr, Rh1 and Rh2, a coarser mesh of k-points may change the gradient by up to a quarter, or by 0.04 × 10²¹ V/m² where it is small."]}, "run_times": {"this_property": ["r²SCAN single point with electric field gradients (6 atoms, 4,332 k-points): 11 s on 16 vCPUs (AMD EPYC).", "r²SCAN single point with electric field gradients (6 atoms, 2,250 k-points): 18 s on 4 vCPUs (AMD EPYC).", "r²SCAN single point (6 atoms, 972 k-points): 14 s on 4 vCPUs (AMD EPYC).", "Together these used 5.1 vCPU-minutes."]}}